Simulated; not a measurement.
{"formula": "MgMnSn4", "space_group": "I4/mcm", "property": "electric field gradients and quadrupole couplings", "method": {"name": "r²SCAN", "program": "our DFT code", "known_error": "In our tests on 74 crystals, none a known magnet or with a U, 83 quadrupole couplings lay typically 10% from the measured ones, but small ones can be far off, and in four salts with nearly degenerate d orbitals Fe's Mössbauer splittings were mostly 1.6 to 3 times too large."}, "notes": ["The gradients are for atoms at rest. Vzz is the tensor's principal value of largest size. A coupling is the size of eQVzz/h, for the isotope's tabulated quadrupole moment Q (Stone, IAEA, INDC(NDS)-0833, 2021).", "Spin–orbit coupling is left out, which can move the gradients at and beside Sn. In our tests it moved some heavy elements' by next to nothing, and Bi's in Bi₂Se₃ by over half.", "The gradients are those of the magnetic state, whose order, uneven filling of the orbitals or slight distortion can give a site a gradient or an asymmetry that the structure's symmetry forbids. Where it makes a site's atoms differ, the largest is given. An NQR line leaves out the hyperfine field of that order, which would split it.", "The remaining notes are on the crystal's structure and ground state.", "r²SCAN puts grey tin, the reference for Sn, about 0.1 eV per atom too far below white tin, the metal (against the real difference in Mehl et al., arXiv:2010.07168). So a metal's formation energy can be about 0.1 eV too high for each Sn atom, as our fit to measured intermetallics also finds, with a wide scatter. That changes its energy above the hull only where elemental Sn is a competing phase.", "r²SCAN can give a metal moments that are too large, or that the real one lacks, and can choose the wrong order."], "caution": "Some of these results are doubtful; see the notes after them.", "structure": {"cell": {"a": 6.87, "c": 11.763}, "sites": [["Mg", "4c", 0, 0, 0], ["Mn", "4a", 0, 0, 0.25], ["Sn", "16l", 0.1572, 0.6572, 0.1386]], "relaxed_in": "r²SCAN", "starting_structure": "a calculated one from the Alexandria database"}, "values": {"sites": {"Mg": {"Vzz_1e21_V_per_m2": -1.11, "asymmetry": 0.0, "isotope": "25Mg", "quadrupole_coupling_size_MHz": 5.36, "highest_NQR_line_MHz": 1.61}, "Mn": {"Vzz_1e21_V_per_m2": 1.54, "asymmetry": 0.0, "Vzz_axis": "along c (towards a neighbouring Mg)", "isotope": "55Mn", "quadrupole_coupling_size_MHz": 12.3, "highest_NQR_line_MHz": 3.7}, "Sn": {"Vzz_1e21_V_per_m2": -10.8, "asymmetry": 0.51}}}, "ground_state": {"method": "r²SCAN", "program": "our DFT code", "energy_above_hull_meV_per_atom": 90, "magnetic_order": "antiferromagnetic"}, "repeats": [{"of": "a calculation of field gradients", "report": ["Electric field gradients at Mn, by VASP in r²SCAN, for the crystal at rest. Vzz is the tensor's principal value of largest size, in 10²¹ V/m², and η its asymmetry. C_Q is the size of eQVzz/h, for ⁵⁵Mn, which has spin 5/2 and Q = +330 mb. Every atom is held where it was in our DFT code's calculation of the field gradients.", "Mn: Vzz = +1.51 along c (towards a neighbouring Mg) and η = 0, so ⁵⁵Mn has C_Q = 12.0 MHz and its highest NQR line at 3.61 MHz.", "Vzz at other sites: Mg −1.28, Sn −10.5.", "Spin–orbit coupling is left out, which can move the gradients at and beside Sn.", "In our tests in r²SCAN, gradients of over 10²¹ V/m² differed between the two codes by 2.5% in the median, and by 14% or more at one site in ten.", "The number of sites follows from the structure, which the repeat holds, so it isn't checked."]}], "notes_on_the_results": {"notes": ["By Löwdin's projections, Mn's d orbitals hold 5.72 electrons, and dxy + dx²−y² − (dxz + dyz)/2 − dz² is +0.02, with z along the axis of Vzz. These counts move charge from anions to cations, so they compare only between sites with like neighbours, and to about 0.03 electron. A positive imbalance makes Vzz more positive, but uneven p orbitals, which aren't counted, often outweigh it.", "At Mg and Sn, a coarser mesh of k-points may change the gradient by up to a quarter, or by 0.04 × 10²¹ V/m² where it is small."]}, "run_times": {"this_property": ["Our DFT code, r²SCAN single point with electric field gradients, 2 runs (12 atoms, spin-polarised): 31 s (7×7×7 k-mesh) and 49 s (800 k-points) on 16 vCPUs (AMD EPYC).", "Our DFT code, r²SCAN single point (12 atoms, 7×7×7 k-mesh, spin-polarised): 44 s on 16 vCPUs (AMD EPYC).", "Together these used 33 vCPU-minutes."]}}